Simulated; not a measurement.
{"formula": "Y4ZrSb5", "space_group": "I4/mmm", "property": "optical response and colour of a metal", "method": {"name": "r²SCAN+rVV10", "program": "dft", "known_error": "In our tests on 21 metals, its reflectance near 633 nm missed the measured one by 4 percentage points in the median, but by 19 to 28 in copper, TiN and AuAl₂, and in an earlier test by 38 in VN."}, "notes": ["The spectrum is that of independent particles, without local fields or spin–orbit coupling. The free electrons' damping isn't calculated, but taken as 0.1 eV. The transitions between bands are smeared by 0.1 eV, and their lifetimes, which would smooth peaks and dips, are left out.", "A reflectance is a flat surface's at normal incidence, and the colour is that of its mirror reflection in daylight. They and ε are means over polarisations. The film is free-standing and has that mean ε, and the sunlight is AM1.5G. The sphere is far smaller than the wavelength, and a value for a range is a mean over photon energy.", "The lowest plasmon is taken as the first energy at which ε₁ rises through zero with an ε₂ under 2, or under 5 if that zero is sharp. The strongest peak of energy loss can lie far higher. Over 8 eV ε₁ often grazes zero, so the plasmon can be many eV wide, and another zero could have counted. Its energy hasn't been tested against measurement."], "values": {"unscreened_plasma_energy_of_free_electrons_eV": 2.83, "least_unscreened_plasma_energy_over_polarisations_eV": 2.24, "polarisation_of_plasmon_and_onset": "across c", "lowest_plasmon_eV": 15.32, "interband_onset_eV": null, "reflectance_percent": {"450 nm": 41, "550 nm": 39, "633 nm": 38, "650 nm": 38}, "permittivity_at_633_nm": {"ε1": 7.8, "ε2": 11}, "interband_ε2": {"0.5 eV": 19, "0.75 eV": 12, "1 eV": 12, "1.25 eV": 11, "1.5 eV": 12, "2 eV": 11, "3 eV": 12, "5 eV": 10}, "colour_CIELAB": {"L*": 69, "a*": 0, "b*": -2, "C*": 2}, "sunlight_absorbed_by_an_opaque_piece_percent": 59, "daylight_through_a_10_nm_film_percent": 35, "width_of_hyperbolic_range_eV": 0.0, "absorption_of_a_small_sphere_in_water_um2_per_um3": {"400 to 700 nm": 13, "700 to 1350 nm": 6.3}, "mean_interband_ε2_from_800_to_2500_nm": 12}, "structure": {"cell": {"a": 4.315, "c": 30.496}, "sites": [["Y", "4e", 0, 0, 0.1986], ["Y", "4e", 0, 0, 0.4007], ["Zr", "2a", 0, 0, 0], ["Sb", "2b", 0, 0, 0.5], ["Sb", "4e", 0, 0, 0.0966], ["Sb", "4e", 0, 0, 0.3001]], "relaxed_in": "r²SCAN+rVV10", "starting_structure": "a calculated one from the Alexandria database"}, "ground_state": {"method": "r²SCAN+rVV10", "program": "dft", "energy_above_hull_meV_per_atom": 40, "magnetic_order": "none"}, "notes_on_the_results": {"notes": ["The free electrons' plasma energy is 2.83 eV (3.1 across c and 2.2 along c). The plasmon is given for light polarised across c, where the crystal conducts best. That polarisation's ε₁ first rises through zero at 0.68 eV, but with an ε₂ of 11 that is too damped to count as a plasmon. The lowest zero that is sharp, or has little loss, is the plasmon at 15.32 eV.", "For light polarised across c, the ε₂ of the transitions between bands is already over 1 at 0.3 eV, the lowest energy that is looked at, so no onset is given. A clear window, in which it stays under 1 just above the plasmon, is looked for only where the plasmon lies under 5 eV.", "The absorption of a small sphere of it in water has no strong, clear peak between 0.5 and 5 eV, but rises to 48 μm² per μm³ by 5 eV. The sphere's plasmon needs ε₁ near −3.5 and a small ε₂.", "From 4.97 eV to 5.16 eV, ε₁ is negative for one polarisation and positive for another, and that is the widest of several such stretches. But to count as hyperbolic it has to be larger in size than ε₂ in both, and no such range is 0.05 eV wide. Within that stretch it comes nearest at 5.03 eV, where ε is −0.45 + 10i across c and 0.36 + 9.2i along c."]}, "run_times": {"this_property": ["r²SCAN+rVV10 single point with independent-particle optics (10 atoms, 200 k-points, 171 bands, k·p interpolation between the k-points): 2.4 min on 4 vCPUs (Intel Xeon)."]}}